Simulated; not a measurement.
{"formula": "Ga2Te5", "space_group": "Cmc2_1", "property": "electric field gradients and quadrupole couplings", "method": {"name": "r²SCAN+rVV10", "program": "dft", "known_error": "In our tests on 74 crystals, 83 quadrupole couplings of various elements lay typically 10% from the measured ones, and within 25% four times in five, though small ones can be far off."}, "notes": ["The gradients are for atoms at rest. Vzz is the tensor's principal value of largest size. A coupling is the size of eQVzz/h, for the isotope's tabulated quadrupole moment Q (Stone, IAEA, INDC(NDS)-0833, 2021). A site's number counts its element's sites in the structure's order.", "Spin–orbit coupling is left out, which can move the gradients at and beside Te. In our tests it moved some heavy elements' by next to nothing, and Bi's in Bi₂Se₃ by over half.", "The remaining notes are on the crystal's structure and ground state.", "Without spin–orbit coupling, a narrow gap in r²SCAN+rVV10 of a compound of Sb, Te, Hg or Tl can be too wide as well as too narrow."], "caution": "The crystal's structure or ground state is in some doubt; see the notes after the results.", "values": {"sites": {"Ga1": {"Vzz_1e21_V_per_m2": -4.17, "asymmetry": 0.19, "Vzz_axis": "towards a neighbouring Te", "isotope": "69Ga", "quadrupole_coupling_size_MHz": 17.2, "highest_NQR_line_MHz": 8.66}, "Ga2": {"Vzz_1e21_V_per_m2": -4.03, "asymmetry": 0.3, "Vzz_axis": "towards a neighbouring Te", "isotope": "69Ga", "quadrupole_coupling_size_MHz": 16.7, "highest_NQR_line_MHz": 8.46}, "Te1": {"Vzz_1e21_V_per_m2": -13.1, "asymmetry": 0.59}, "Te2": {"Vzz_1e21_V_per_m2": 12.6, "asymmetry": 0.36}, "Te3": {"Vzz_1e21_V_per_m2": 12.3, "asymmetry": 0.03}, "Te4": {"Vzz_1e21_V_per_m2": -96.3, "asymmetry": 0.07}, "Te5": {"Vzz_1e21_V_per_m2": -12.9, "asymmetry": 0.71}}}, "structure": {"cell": {"a": 4.163, "b": 16.073, "c": 13.551}, "sites": [["Ga", "4a", 0, 0.0042, 0], ["Ga", "4a", 0, 0.3868, 0.343], ["Te", "4a", 0, 0.014, 0.802], ["Te", "4a", 0, 0.1442, 0.5707], ["Te", "4a", 0, 0.239, 0.2692], ["Te", "4a", 0, 0.3083, 0.9193], ["Te", "4a", 0, 0.3969, 0.5416]], "relaxed_in": "r²SCAN+rVV10", "starting_structure": "a guess, made by putting other elements into another crystal's structure, and relaxing or resizing it with learned potentials"}, "ground_state": {"method": "r²SCAN+rVV10", "program": "dft", "energy_above_hull_meV_per_atom": 8, "magnetic_order": "none"}, "notes_on_the_results": {"notes": ["By Löwdin's projections, Ga1's p orbital along the axis of Vzz holds 0.65 electrons, and the two across it 0.61 each on average; Ga2's p orbital along the axis of Vzz holds 0.64 electrons, and the two across it 0.60 each on average. These counts move charge from anions to cations, so they compare only between sites with like neighbours, and to about 0.03 electron. In our tests an imbalance of under 0.2 electron followed the gradient poorly.", "The remaining notes are on the crystal's structure and ground state.", "The crystal lies 8 meV per atom above another structure of this formula, one from the Materials Project in space group I4/m."]}, "run_times": {"this_property": ["r²SCAN+rVV10 single point with electric field gradients (14 atoms, 96 k-points): 47 s on 4 vCPUs (AMD EPYC).", "r²SCAN+rVV10 single point (14 atoms, 96 k-points): 47 s on 4 vCPUs (AMD EPYC).", "Together these used 6.3 vCPU-minutes."]}}